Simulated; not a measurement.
{"formula": "BaSrGa2", "space_group": "P4/mmm", "property": "plasma frequency and Fermi velocity", "method": {"name": "r²SCAN", "program": "The DFT code and BoltzTraP2 26.3.1", "known_error": "In our tests on 28 metals, its plasma frequencies missed the measured ones by 13% in the median and were mostly too high, most of all in the magnets Fe and FeSn, at 1.7 and 2.6 times the measured."}, "notes": ["BoltzTraP2 interpolated the bands from 400 irreducible k-points. The sums over the Fermi surface are at 300 K, without spin–orbit coupling. The plasma frequency is Drude's, unscreened. All electrons are taken to have one mean free path λ, which isn't calculated. Correlations that make electrons heavier are left out."], "structure": {"cell": {"a": 4.018, "c": 7.817}, "sites": [["Ba", "1a", 0, 0, 0], ["Sr", "1b", 0, 0, 0.5], ["Ga", "2h", 0.5, 0.5, 0.2884]], "relaxed_in": "r²SCAN", "starting_structure": "a calculated one from the Alexandria database"}, "values": {"plasma_frequency_eV": 4.62, "rms_fermi_velocity_1e5_m_per_s": 7.02, "resistivity_times_mean_free_path_1e-16_ohm_m2": 16.8, "lowest_plasma_frequency_eV": 3.25, "highest_plasma_frequency_eV": 5.18, "resistivity_times_mean_free_path_along_best_axis_1e-16_ohm_m2": 13.1, "resistivity_times_mean_free_path_along_worst_axis_1e-16_ohm_m2": 38.6}, "ground_state": {"method": "r²SCAN", "program": "dft", "energy_above_hull_meV_per_atom": 113, "magnetic_order": "none"}, "notes_on_the_results": {"notes": ["The plasma frequency is 5.18 eV in the ab plane and 3.25 along c, with a root mean square of 4.62. On their own k-mesh, these sums have 0.52 states per eV and atom at the Fermi level.", "The resistivity times λ is 13.1 × 10⁻¹⁶ Ω m² in the ab plane and 38.6 along c, with a harmonic mean of 16.8.", "The remaining notes are on the crystal's structure and ground state.", "Another structure of this formula, one from Alexandria in space group Amm2, lies 67 meV per atom below the crystal."]}, "run_times": {"this_property": ["r²SCAN single point with band energies, 5 runs (4 atoms, 384 k-points): from 12 s (bands at 72 k-points) to 23 s (bands at 320 k-points) on 4 vCPUs (Intel Xeon), summing to 82 s.", "BoltzTraP2, band interpolation and Boltzmann transport, 3 runs (4 atoms, 4 bands): from 12 s (72 irreducible k-points) to 14 s (400 irreducible k-points) on 4 vCPUs (Intel Xeon), summing to 39 s.", "Together these used 8.1 vCPU-minutes."]}}